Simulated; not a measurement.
{"formula": "ZrNi4Sn", "space_group": "F-43m", "property": "vacancy", "of": {"defect": "Sn vacancy", "charge": 0}, "method": {"name": "r²SCAN supercell, relaxed in a fixed cell", "program": "dft", "known_error": "In 25 pure metals the vacancy's energy was 0.3 eV from the measured one on average and up to 1.1 eV off; no alloy or metallic compound was checked, and of magnetic compounds only two oxides, whose O vacancies were 0.3 and 0.9 eV too high."}, "notes": ["It is in a ferromagnetic supercell of 48 atoms that repeats every 9.7 Å.", "In the compound the chemical potential of Sn is at most its element's, and wherever it is lower, the vacancy costs less by as much.", "The values leave out spin–orbit coupling."], "caution": "The crystal's structure or ground state is in some doubt; see the notes after the results.", "values": {"formation_energy_with_its_atom_put_in_its_element_eV": 1.09, "the_same_with_no_atom_moved_eV": 2.41, "element_as": "grey Sn (space group Fd-3m)", "change_of_net_moment_muB": -2.5}, "structure": {"cell": {"a": 6.87}, "sites": [["Zr", "4a", 0, 0, 0], ["Ni", "16e", 0.6252, 0.6252, 0.6252], ["Sn", "4c", 0.25, 0.25, 0.25]], "relaxed_in": "r²SCAN", "starting_structure": "a calculated one from the Materials Project"}, "ground_state": {"method": "r²SCAN", "program": "dft", "energy_above_hull_meV_per_atom": 29, "magnetic_order": "ferromagnetic"}, "notes_on_the_results": {"notes": ["Relaxing moves the nearest atoms: 12 Ni by 0.03 Å outwards; 4 Zr by 0.46 Å inwards.", "A learned potential (PET-OMat) gave DFT its first guess. It also pushed the atoms around this vacancy to look for other minima, and the lowest that it reached in that way led DFT to a higher form. From the undistorted crystal, DFT reached the same energy. Also relaxed: the same site from a pushed guess, 0.49 eV higher (its largest move is Ni's 2.98 Å and its shortest new contact is Ni–Zr at 2.65 Å). That comparison is only on the relaxation's coarser k-points.", "The remaining notes are on the crystal's structure and ground state.", "DFT often gives a metal weak moments that the real one lacks, so this one's may not be real."]}, "run_times": {"this_property": ["The learned potential PET-OMat, relaxations of a supercell with a vacancy (47 atoms, 1 defect position): 34 s on 16 vCPUs (AMD EPYC).", "r²SCAN relaxation in a fixed cell, 2 runs (47 atoms, 3×3×3 k-mesh, spin-polarised): 32 s (6 steps) and 2.2 min (5 steps) on 16 vCPUs (AMD EPYC).", "r²SCAN relaxation in a fixed cell (47 atoms, 3×3×3 k-mesh, spin-polarised, 5 steps): 4.1 min on 4 vCPUs (Intel Xeon Platinum 8488C).", "r²SCAN relaxation in a fixed cell (48 atoms, 3×3×3 k-mesh, spin-polarised, 4 steps): 5 s on one H100 GPU.", "r²SCAN single point, 4 runs (spin-polarised): from 11 s (6 atoms, 6×6×6 k-mesh) to 7.3 min (47 atoms, 6×6×6 k-mesh) on 4 vCPUs, summing to 8.8 min.", "Together these used 1.7 vCPU-hours and 5 s of an H100.", "Its runs, timed or not, include those on the perfect crystal, but not any shared ones behind its element's energy."]}}